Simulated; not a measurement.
{"formula": "ScPt4ZnGa2", "space_group": "P4/mmm", "property": "electric field gradients and quadrupole couplings", "method": {"name": "r²SCAN", "program": "dft", "known_error": "These runs use's own PAW data, which differ from the ground state's."}, "notes": ["The gradients are for atoms at rest. Vzz is the tensor's principal value of largest size. A coupling is the size of eQVzz/h, for the isotope's tabulated quadrupole moment Q (Stone, IAEA, INDC(NDS)-0833, 2021). A site's number counts its element's sites in the structure's order.", "Spin–orbit coupling is left out, which can move the gradients at and beside Pt. In our tests it moved some heavy elements' by next to nothing, and Bi's in Bi₂Se₃ by over half.", "We haven't compared a gradient at Pt with measurement, so the known error doesn't cover it."], "caution": "Some of these results are doubtful; see the notes after them.", "values": {"sites": {"Sc": {"Vzz_1e21_V_per_m2": 0.24, "asymmetry": 0.0, "isotope": "45Sc", "quadrupole_coupling_size_MHz": 1.27, "highest_NQR_line_MHz": 0.272}, "Pt": {"Vzz_1e21_V_per_m2": -14.2, "asymmetry": 0.6, "Vzz_axis": "along c (towards a neighbouring Pt)"}, "Zn": {"Vzz_1e21_V_per_m2": 1.59, "asymmetry": 0.0, "isotope": "67Zn", "quadrupole_coupling_size_MHz": 4.69, "highest_NQR_line_MHz": 1.41}, "Ga1": {"Vzz_1e21_V_per_m2": -1.66, "asymmetry": 0.0, "isotope": "69Ga", "quadrupole_coupling_size_MHz": 6.87, "highest_NQR_line_MHz": 3.44}, "Ga2": {"Vzz_1e21_V_per_m2": 3.57, "asymmetry": 0.0, "isotope": "69Ga", "quadrupole_coupling_size_MHz": 14.7, "highest_NQR_line_MHz": 7.37}}}, "structure": {"cell": {"a": 4.626, "c": 5.71}, "sites": [["Sc", "1a", 0, 0, 0], ["Pt", "4i", 0, 0.5, 0.2575], ["Zn", "1d", 0.5, 0.5, 0.5], ["Ga", "1b", 0, 0, 0.5], ["Ga", "1c", 0.5, 0.5, 0]], "relaxed_in": "r²SCAN", "starting_structure": "a calculated one from the Open Quantum Materials Database"}, "ground_state": {"method": "r²SCAN", "program": "dft", "energy_above_hull_meV_per_atom": 100, "magnetic_order": "none"}, "notes_on_the_results": {"notes": ["By Löwdin's projections in the DFT code, Pt's d orbitals hold 9.08 electrons, and dxy + dx²−y² − (dxz + dyz)/2 − dz² is +0.10, with z along the axis of Vzz. These counts move charge from anions to cations, so they compare only between sites with like neighbours, and to about 0.03 electron. A positive imbalance makes Vzz more positive, but uneven p orbitals, which aren't counted, often outweigh it.", "The gradient at Pt is what is left of large parts that cancel.", "At Sc, Zn, Ga1 and Ga2, a coarser mesh of k-points may change the gradient by up to a quarter, or by 0.04 × 10²¹ V/m² where it is small."]}, "run_times": {"this_property": ["r²SCAN single point with electric field gradients (8 atoms, 3,240 k-points): 67 s on 4 vCPUs (Intel Xeon).", "r²SCAN single point with electric field gradients on a coarser k-mesh as a check (8 atoms, 1,536 k-points): 45 s on 4 vCPUs (Intel Xeon).", "r²SCAN single point (8 atoms, 720 k-points): 18 s on 4 vCPUs (AMD EPYC).", "Together these used 8.7 vCPU-minutes."]}}